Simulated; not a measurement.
{"formula": "Ba2CuF6", "space_group": "Cmce", "property": "dielectric response", "method": {"name": "r²SCAN finite displacements for the vibrations and the Born charges, by forces and Berry phases, and HSE06 perturbation theory for the electronic permittivity, at 0 K, in its magnetic order", "program": "dft", "known_error": "In our tests of this method on magnetic insulators in which HSE06 gave a value, most of them with a U, the electronic permittivity was typically 5% from the measured one (12 crystals, whose mean errors reached 10%), and the static one typically 7% (15, many measured at room temperature, whose mean errors reached 21%)."}, "notes": ["Perturbation theory here doesn't take r²SCAN with spin, so the electronic permittivity is HSE06's, on the same structure.", "The indices and the reflectance, at normal incidence, hold well below the gap and above the vibrations, and the polarisability is by Clausius and Mossotti's relation. A single permittivity is a mean over directions, and the single index and the reflectance follow from the mean electronic permittivity. The principal indices are listed lowest first, and the birefringence is their spread.", "Tensors have x along a and y in the plane of a and b, and a Born tensor is that of the atom at its site's listed position, with a row for each direction of the field. An element's sites are numbered in the structure's order.", "The listed frequencies are harmonic, at Γ and transverse, with each degenerate set given once. Stability away from Γ wasn't calculated.", "The remaining notes are on the crystal's structure and ground state.", "r²SCAN can choose the wrong magnetic order, or give one to a crystal that really has none."], "caution": "The crystal's structure or ground state is in some doubt; see the notes after the results.", "values": {"static_permittivity": 10.9, "electronic_permittivity": 2.46, "ionic_permittivity": 8.44, "refractive_index": 1.57, "principal_refractive_indices": [1.559, 1.575, 1.575], "birefringence": 0.016, "reflectance_below_the_gap": 0.049, "electronic_polarisability_Å3_per_formula_unit": 10.7, "static_permittivity_tensor": [[8.78, 0, 0], [0, 11.1, 0], [0, 0, 12.8]], "electronic_permittivity_tensor": [[2.48, 0, 0], [0, 2.48, 0], [0, 0, 2.43]], "born_charges_e": [{"site": "Ba", "mean": 2.7, "tensor": [[2.76, 0, 0], [0, 2.7, -0.08], [0, -0.01, 2.63]]}, {"site": "Cu", "mean": 1.95, "tensor": [[2.07, 0, 0], [0, 2.12, 0.23], [0, 0.31, 1.65]]}, {"site": "F1", "mean": -1.12, "tensor": [[-1.31, 0, 0], [0, -1.04, 0.04], [0, 0.03, -1.02]]}, {"site": "F2", "mean": -1.36, "tensor": [[-1.45, 0, 0.01], [0, -1.3, 0], [0.02, 0, -1.32]]}, {"site": "F3", "mean": -1.19, "tensor": [[-1.02, 0, 0], [0, -1.42, -0.23], [0, -0.4, -1.12]]}], "infrared_active_frequencies_cm-1": [69, 85, 89, 109, 118, 122, 129, 144, 159, 191, 202, 212, 222, 227, 234, 250, 251, 262, 318, 425, 427, 524], "permittivity_that_each_adds": [1.65, 1.59, 0.48, 1.38, 0.04, 0.02, 0.01, 0.01, 0.17, 0.99, 0.0, 0.89, 0.22, 0.05, 0.02, 0.03, 0.46, 0.0, 0.19, 0.06, 0.12, 0.07], "other_optical_frequencies_cm-1": [30, 69, 78, 84, 92, 93, 102, 106, 129, 132, 138, 147, 155, 200, 206, 225, 230, 236, 254, 256, 278, 286, 296, 308, 318, 352, 460, 473, 514], "highest_polar_longitudinal_frequency_cm-1": 555}, "structure": {"cell": {"a": 15.785, "b": 5.831, "c": 5.925}, "sites": [["Ba", "8d", 0.35, 0, 0], ["Cu", "4a", 0, 0, 0], ["F", "8d", 0.1188, 0, 0], ["F", "8e", 0.25, 0.248, 0.25], ["F", "8f", 0, 0.2843, 0.1687]], "relaxed_in": "r²SCAN", "starting_structure": "a measured one from the Crystallography Open Database"}, "ground_state": {"method": "r²SCAN", "program": "dft", "energy_above_hull_meV_per_atom": 0, "magnetic_order": "ferromagnetic", "kind_of_order_is_decided_in_this_method": false}, "notes_on_the_results": {"notes": ["Of the 8.44 that the ions add to the mean permittivity, 1.65 comes from the vibration at 69 cm⁻¹ (kinetic energy 41% Ba, 37% F and 22% Cu), 1.59 from that at 85 cm⁻¹ (37% F, 32% Cu and 30% Ba) and 1.38 from that at 109 cm⁻¹ (36% F, 34% Ba and 30% Cu). The polar vibrations' mean frequency, weighted by what each adds and taken over inverse squares, is 101 cm⁻¹.", "The lowest optical vibration's kinetic energy is 76% F and 24% Ba, and the highest one's 66% F and 34% Cu.", "The structure's symmetry forbids piezoelectricity.", "For comparison, the crystal was relaxed again and calculated wholly in PBEsol, with a U of 7 eV on Cu. Its volume there is 1.7% smaller. That gives a mean electronic permittivity of 2.75 and no firm static one, with the lowest vibration at 27i cm⁻¹. That relaxation, and any run in PBEsol with phonons or Berry phases, count in this record's times, but not in its values.", "The remaining notes are on the crystal's structure and ground state.", "The crystal's relaxation moved far from the starting structure.", "The magnetic order is undecided, since the lowest states are too close to rank with confidence.", "Without a U, the gap in r²SCAN of a compound with moments on an open d shell can be several times too narrow."]}, "run_times": {"this_property": ["r²SCAN finite-difference Γ-point phonons with their ground state (18 atoms, 75 k-points, spin-polarised): 8.8 min on 16 vCPUs (AMD EPYC).", "r²SCAN single point with Berry-phase polarisation, 16 runs (18 atoms, 5×5×5 k-mesh, spin-polarised): 44 s to 1.8 min each on 16 vCPUs (AMD EPYC), summing to 21 min.", "HSE06 single point (18 atoms, 3×3×3 k-mesh, spin-polarised): 27 s on 16 vCPUs (AMD EPYC).", "HSE06 DFPT permittivity and Born charges with their ground state (18 atoms, 3×3×3 k-mesh, spin-polarised): 8.1 min on 32 vCPUs (AMD EPYC).", "PBEsol+U single point, 5 runs (18 atoms, spin-polarised): from 6 s (24 k-points, light settings) to 18 s (160 k-points) on 4 vCPUs (AMD EPYC), summing to 49 s.", "PBEsol+U search for the lowest filling of the orbitals, 2 runs (18 atoms, 15 k-points, spin-polarised, light settings): 5 to 35 s each on 4 vCPUs (AMD EPYC).", "PBEsol+U relaxation (18 atoms, 36 k-points, spin-polarised, 6 steps): 9 s on 16 vCPUs (AMD EPYC).", "PBEsol+U single point with band energies, 2 runs (18 atoms, 160 k-points, spin-polarised): 12 s (bands at 4 k-points) and 15 s (bands at 63 k-points) on 16 vCPUs (AMD EPYC).", "PBEsol+U DFPT Γ-point phonons, permittivity and Born charges with their ground state (18 atoms, 36 k-points, spin-polarised): 3.6 min on 16 vCPUs (AMD EPYC).", "Together these used 14 vCPU-hours."]}}